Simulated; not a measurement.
{"formula": "RbAgPaTe3", "space_group": "P2_1/m", "property": "relaxed structure and formation energy", "method": {"name": "r²SCAN+rVV10", "program": "dft", "known_error": "On compounds of Pa to Cm in our tests, with or without rVV10, it missed over 50 measured formation enthalpies by 0.07 to 0.08 eV per atom and 147 volumes by 2.2% on average. Its competing phases and elements may have used any of our builds. Put on one zero, their energies agreed within 0.13 meV per atom in nine of ten, but about one magnetic run in fifty ended in another state."}, "notes": ["The values with spin–orbit coupling rest on a further run, with no atom moved and the spins started along c. All the others leave it out. With Pa to Cm we haven't tested the coupling's effect on the formation energy against measurement, and it can differ much between functionals and between programs.", "The hull is built from a list of measured and predicted phases of these elements, in the same method. Most of those were relaxed by a learned potential and then loosely by DFT, which in a few left the potential's cell as it was.", "In our tests the cohesive energies of 22 transition metals missed by 0.4 eV per atom on average, and a compound carries its elements' errors in proportion.", "In our tests the cohesive energies of Th to Cm missed by up to 1 eV per atom.", "A label such as Te1 counts that element's sites, in the structure's order.", "The formation energy is relative to bcc Rb, fcc Ag, tetragonal Pa and trigonal Te.", "Few compounds of Pa have been made, so a missing competing phase is likelier than usual.", "A partly filled 5f shell has several states in r²SCAN, and a calculation can end in one that is up to 0.1 eV per atom above the lowest, with another gap and another ranking of the magnetic orders.", "The moments on protactinium are the spins alone, without the orbital moment, which opposes the spin and is usually as large or larger. The real moments on protactinium, and their order, may be quite different, or they may vanish.", "Protactinium has no stable isotope, so this crystal is radioactive.", "Its gap is called direct or indirect in the zone of the magnetic cell, which is twice as large as the crystal's primitive cell and folds its bands.", "With moments on an open 5f shell, the gap in r²SCAN+rVV10 was typically one to two thirds of HSE06's in our tests, both without spin–orbit coupling, which may narrow them.", "With spin–orbit coupling a gap in r²SCAN+rVV10 is usually too narrow, so it needn't be nearer the real one than the gap without.", "r²SCAN+rVV10 can choose the wrong magnetic order, or give one to a crystal that really has none."], "caution": "Some of these results are doubtful; see the notes after them.", "structure": {"cell": {"a": 9.603, "b": 4.515, "c": 10.45, "beta": 108.61}, "sites": [["Rb", "2e", 0.2854, 0.25, 0.2428], ["Ag", "2e", 0.4198, 0.25, 0.9107], ["Pa", "2e", 0.8119, 0.25, 0.3387], ["Te", "2e", 0.3947, 0.25, 0.6316], ["Te", "2e", 0.7368, 0.25, 0.0365], ["Te", "2e", 0.9595, 0.25, 0.6547]], "relaxed_in": "r²SCAN+rVV10", "before_relaxation": {"source": "a calculated one, made by putting other elements into a structure from the Materials Project or the Crystallography Open Database and relaxing it with the learned potential PET-OMat", "space_group": "P2_1/m", "cell": {"a": 9.342, "b": 4.476, "c": 11.33, "beta": 111.09}, "sites": [["Rb", "2e", 0.2501, 0.25, 0.2061], ["Ag", "2e", 0.4215, 0.25, 0.903], ["Pa", "2e", 0.8132, 0.25, 0.3419], ["Te", "2e", 0.4097, 0.25, 0.6491], ["Te", "2e", 0.7498, 0.25, 0.0598], ["Te", "2e", 0.9451, 0.25, 0.6365]]}}, "values": {"formation_energy_eV_per_atom": -0.965, "energy_above_hull_meV_per_atom": 30, "cohesive_energy_eV_per_atom": 4.03, "band_gap_eV": 0.71, "gap_is_direct": false, "least_direct_gap_eV": 0.73, "density_g_per_cm3": 6.24, "volume_Å3_per_atom": 35.78, "magnetic_order": "antiferromagnetic", "kind_of_order_is_decided_in_this_method": true, "net_moment_μB_per_formula_unit": 0.0, "formation_energy_with_spin_orbit_eV_per_atom": -0.96, "band_gap_with_spin_orbit_eV": 0.54, "dimensions_of_bonding": 3, "is_polar": false, "nearest_neighbours_Å": {"Ag–Te": 2.85, "Pa–Te": 3.01, "Rb–Te": 3.64}, "neighbours": {"Rb": "7 Te at 3.64 to 3.86 Å", "Ag": "4 Te (1 at 2.85, 2 at 2.86 and 1 at 2.90 Å), 2 Ag at 3.02 Å and 2 Pa at 3.62 Å [AgTe₄ tetrahedron, angles 101 to 117°]", "Pa": "6 Te at 3.01 to 3.15 Å and 2 Ag at 3.62 Å [PaTe₆ octahedron, angles 84 to 99°]", "Te1": "1 Ag at 2.85 Å, 2 Pa at 3.09 Å and 3 Rb (2 at 3.70 and 1 at 3.86 Å)", "Te2": "3 Ag (2 at 2.86 and 1 at 2.90 Å), 1 Pa at 3.01 Å and 2 Rb at 3.64 Å", "Te3": "3 Pa (2 at 3.13 and 1 at 3.15 Å) and 2 Rb at 3.66 Å"}, "lowest_mixture_of_other_formulas": [{"formula": "Rb2Ag2PaTe4", "space_group": "C2/m", "share_of_atoms": 0.5, "formation_energy_eV_per_atom": -0.931, "structure_is_from": "Alexandria"}, {"formula": "RbPa2Te5", "space_group": "I4/mcm", "share_of_atoms": 0.444, "formation_energy_eV_per_atom": -1.136, "structure_is_from": "Alexandria"}, {"formula": "Ag", "share_of_atoms": 0.056}], "energy_above_that_mixture_meV_per_atom": 5}, "notes_on_the_results": {"notes": ["DFT reaches this structure both by itself and after a learned potential has taken the relaxation's first steps. No distortion of lower symmetry was looked for, except any that an order of spins or orbitals brings, so the crystal may be unstable against one.", "The crystal's relaxation moved far from the starting structure.", "Through its 4 Te, Ag shares edges with 2 Ag and 2 Pa, and corners with 2 Ag (Ag–Te–Ag 104°) and 1 Pa. Through its 6 Te, Pa shares edges with 2 Ag and 4 Pa, and a corner with 1 Ag. That count leaves out Rb.", "The crystal lies 30 meV per atom above another structure of this formula, one from OQMD in space group Cmcm. That structure has a formation energy of −0.995 eV per atom and 34.4 Å³ per atom, and is listed with 12 atoms in its primitive cell. On its own mesh of k-points, that structure's gap is 0.8 eV in r²SCAN+rVV10 (a full calculation may find another magnetic order, and a gap that differs by about 1 eV).", "Spin–orbit coupling changes the gap by at most a third, and on average narrows the direct gaps by under a third of the least one, so the bands are taken not to be inverted by it. Its band edges weren't searched for again with spin–orbit coupling, so its gap with that may be too wide."]}, "run_times": {"relaxation_and_ground_state": ["r²SCAN+rVV10 single point, 2 runs (12 atoms, 30 k-points, spin-polarised): 80 to 98 s each on 4 vCPUs.", "r²SCAN+rVV10 single point, 9 runs (spin-polarised, light settings): from 28 s (12 atoms, 80 k-points) to 73 s (12 atoms, 72 k-points) on 16 vCPUs, summing to 7.1 min.", "r²SCAN+rVV10 relaxation, 2 runs (12 atoms, spin-polarised): 2.2 min (36 k-points, 5 steps) and 26 min (120 k-points, 28 steps) on 16 vCPUs.", "r²SCAN+rVV10 relaxation, 8 runs (spin-polarised): from 22 s (12 atoms, 100 k-points, 2 steps) to 2.2 min (24 atoms, 24 k-points, 7 steps) on 16 vCPUs (AMD EPYC), summing to 8.8 min.", "r²SCAN+rVV10 single point, 11 runs (light settings): from 11 s (12 atoms, 72 k-points) to 1.8 min (24 atoms, 40 k-points, spin-polarised) on 16 vCPUs, summing to 6.3 min.", "r²SCAN+rVV10 single point with band energies, 3 runs (24 atoms, spin-polarised): from 31 s (18 k-points, bands at 12 k-points) to 3.0 min (48 k-points, bands at 104 k-points) on 16 vCPUs (AMD EPYC), summing to 5.7 min.", "r²SCAN+rVV10+SOC single point with band energies (24 atoms, 18 k-points, bands at 12 k-points): 2.8 min on 16 vCPUs (AMD EPYC).", "Together these used 16 vCPU-hours."]}}